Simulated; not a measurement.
{"series": "Capture at the levels of Mg_Hf–S_O in monoclinic HfO₂", "what_changes": "the charge", "about": "These values are gathered from the members' own records, and the series may have further members that aren't given here. A pair of members is compared in the methods that have both. The methods disagree on it if two put it in opposite orders, each by more than any stated margin, and it's otherwise too close to tell if one is within that margin. Signs are counted likewise. A percentage is null where the mean size is within the margin. Agreement between methods doesn't show that they're right.", "quantities": [{"quantity": "the level above the valence band, in eV", "methods_and_checks": ["DFT, in supercells of 120 to 224 sites, with the screened hybrid HSE06, r²SCAN with 1/ε∞ of exact exchange (DD-r²SCAN), the middle-range hybrid HISS and plain r²SCAN. Each has its own band edges and its own curves, along the line between the two charges' minima. A small v is a vacancy. HSE06's levels passed their lab check, missing 55 measured ones, mostly in Si, Ge and GaN, by 0.13 eV on average (10% of the gap), while HISS's and r²SCAN's failed it. HSE06's differences within a host missed by 0.14 eV, nearly their own mean size, its only three in oxides were about 0.4 eV too shallow, and no gate oxide or silicon nitride was checked."], "members": [{"member": "(+3/+2)", "note": "It lies on site 2 of O's 2 kinds (3 Hf at a mean 2.08 Å in the crystal). +3 is never the stable charge. Its own record has further notes. In Mg_Hf–S_O(+3), Mg has left its site. In Mg_Hf–S_O(+3), S has left its site. In Mg_Hf–S_O(+2), Mg has left its site. In Mg_Hf–S_O(+2), S has left its site. It's outside the gap in r²SCAN.", "HSE06": 0.58, "DD-r²SCAN": 1.02, "HISS": 1.04, "r²SCAN": -0.04}, {"member": "(+2/+1)", "note": "It lies on site 2 of O's 2 kinds (3 Hf at a mean 2.08 Å in the crystal). +1 is never the stable charge. Its own record has further notes. In Mg_Hf–S_O(+2), Mg has left its site. In Mg_Hf–S_O(+2), S has left its site. In Mg_Hf–S_O(+1), S has left its site.", "HSE06": 3.51, "DD-r²SCAN": 3.89, "HISS": 4.17, "r²SCAN": 2.5}, {"member": "(+1/0)", "note": "It lies on site 2 of O's 2 kinds (3 Hf at a mean 2.08 Å in the crystal). +1 is never the stable charge. Its own record has further notes. In Mg_Hf–S_O(+1), S has left its site. In Mg_Hf–S_O(0), S has left its site.", "HSE06": 1.68, "DD-r²SCAN": 2.12, "HISS": 2.21, "r²SCAN": 1.01}, {"member": "(0/-1)", "note": "It lies on site 2 of O's 2 kinds (3 Hf at a mean 2.08 Å in the crystal). -1 is never the stable charge. Its own record has further notes. In Mg_Hf–S_O(0), S has left its site.", "HSE06": 3.12, "DD-r²SCAN": 3.46, "HISS": 3.77, "r²SCAN": 2.16}, {"member": "(-1/-2)", "note": "It lies on site 2 of O's 2 kinds (3 Hf at a mean 2.08 Å in the crystal). -1 is never the stable charge.", "HSE06": 2.09, "DD-r²SCAN": 2.51, "HISS": 2.6, "r²SCAN": 1.39}], "agreement": {"margin": 0.03, "all methods": {"on_each_member's_sign": {"agree": 4}, "on_each_pair's_order": {"agree": 10, "disagree": 0}}, "DD-r²SCAN against HSE06": {"on_each_member's_sign": {"agree": 5, "disagree": 0}, "on_each_pair's_order": {"agree": 10, "disagree": 0}, "mean_difference": 0.404, "mean_absolute_difference_as_percent_of_the_mean_size": 18.4, "mean_absolute_difference_in_changes_between_members_as_percent_of_their_mean_size": 3.6}, "HISS against HSE06": {"on_each_member's_sign": {"agree": 5, "disagree": 0}, "on_each_pair's_order": {"agree": 10, "disagree": 0}, "mean_difference": 0.562, "mean_absolute_difference_as_percent_of_the_mean_size": 25.6, "mean_absolute_difference_in_changes_between_members_as_percent_of_their_mean_size": 7.4}, "r²SCAN against HSE06": {"on_each_member's_sign": {"agree": 4}, "on_each_pair's_order": {"agree": 10, "disagree": 0}, "mean_difference": -0.792, "mean_absolute_difference_as_percent_of_the_mean_size": 36.1, "mean_absolute_difference_in_changes_between_members_as_percent_of_their_mean_size": 14.7}}}, {"quantity": "the mean of the two charges' relaxation energies, in eV", "methods_and_checks": ["DFT, in supercells of 120 to 224 sites, with the screened hybrid HSE06, r²SCAN with 1/ε∞ of exact exchange (DD-r²SCAN), the middle-range hybrid HISS and plain r²SCAN. Each has its own band edges and its own curves, along the line between the two charges' minima. A small v is a vacancy. These missed their lab check: 20 in HSE06, mostly in GaN, were too large by 0.17 eV on average (53% of their mean), as an offset and not a factor, though changes within a host were good to 28%."], "members": [{"member": "(+3/+2)", "note": "It lies on site 2 of O's 2 kinds (3 Hf at a mean 2.08 Å in the crystal). +3 is never the stable charge. Its own record has further notes. In Mg_Hf–S_O(+3), Mg has left its site. In Mg_Hf–S_O(+3), S has left its site. In Mg_Hf–S_O(+2), Mg has left its site. In Mg_Hf–S_O(+2), S has left its site. r²SCAN's rests on an extended curve.", "HSE06": 1.08, "DD-r²SCAN": 1.14, "HISS": 1.23, "r²SCAN": 0.89}, {"member": "(+2/+1)", "note": "It lies on site 2 of O's 2 kinds (3 Hf at a mean 2.08 Å in the crystal). +1 is never the stable charge. Its own record has further notes. In Mg_Hf–S_O(+2), Mg has left its site. In Mg_Hf–S_O(+2), S has left its site. In Mg_Hf–S_O(+1), S has left its site. HSE06's, HISS's and r²SCAN's rest on an extended curve.", "HSE06": 2.87, "DD-r²SCAN": 2.85, "HISS": 3.17, "r²SCAN": 2.72}, {"member": "(+1/0)", "note": "It lies on site 2 of O's 2 kinds (3 Hf at a mean 2.08 Å in the crystal). +1 is never the stable charge. Its own record has further notes. In Mg_Hf–S_O(+1), S has left its site. In Mg_Hf–S_O(0), S has left its site.", "HSE06": 1.01, "DD-r²SCAN": 1.05, "HISS": 1.11, "r²SCAN": 0.9}, {"member": "(0/-1)", "note": "It lies on site 2 of O's 2 kinds (3 Hf at a mean 2.08 Å in the crystal). -1 is never the stable charge. Its own record has further notes. In Mg_Hf–S_O(0), S has left its site.", "HSE06": 2.3, "DD-r²SCAN": 2.39, "HISS": 2.52, "r²SCAN": 2.11}, {"member": "(-1/-2)", "note": "It lies on site 2 of O's 2 kinds (3 Hf at a mean 2.08 Å in the crystal). -1 is never the stable charge.", "HSE06": 1.28, "DD-r²SCAN": 1.33, "HISS": 1.38, "r²SCAN": 1.1}], "agreement": {"margin": 0.03, "all methods": {"on_each_member's_sign": {"agree": 5, "disagree": 0}, "on_each_pair's_order": {"agree": 9, "disagree": 0}}, "DD-r²SCAN against HSE06": {"on_each_member's_sign": {"agree": 5, "disagree": 0}, "on_each_pair's_order": {"agree": 10, "disagree": 0}, "mean_difference": 0.044, "mean_absolute_difference_as_percent_of_the_mean_size": 3.0, "mean_absolute_difference_in_changes_between_members_as_percent_of_their_mean_size": 4.9}, "HISS against HSE06": {"on_each_member's_sign": {"agree": 5, "disagree": 0}, "on_each_pair's_order": {"agree": 10, "disagree": 0}, "mean_difference": 0.174, "mean_absolute_difference_as_percent_of_the_mean_size": 10.2, "mean_absolute_difference_in_changes_between_members_as_percent_of_their_mean_size": 10.5}, "r²SCAN against HSE06": {"on_each_member's_sign": {"agree": 5, "disagree": 0}, "on_each_pair's_order": {"agree": 9, "disagree": 0}, "mean_difference": -0.164, "mean_absolute_difference_as_percent_of_the_mean_size": 9.6, "mean_absolute_difference_in_changes_between_members_as_percent_of_their_mean_size": 4.0}}}, {"quantity": "the classical barrier to capturing an electron, in eV, where the level is in the gap and the curves give one under 2.5", "methods_and_checks": ["DFT, in supercells of 120 to 224 sites, with the screened hybrid HSE06, r²SCAN with 1/ε∞ of exact exchange (DD-r²SCAN), the middle-range hybrid HISS and plain r²SCAN. Each has its own band edges and its own curves, along the line between the two charges' minima. A small v is a vacancy. These missed their lab check: half of 16 in HSE06 were 0.12 to 2.3 eV where the measured activation energy is under 0.09, so a high one doesn't show that the real capture is slow."], "members": [{"member": "(+3/+2)", "note": "It lies on site 2 of O's 2 kinds (3 Hf at a mean 2.08 Å in the crystal). +3 is never the stable charge. Its own record has further notes. In Mg_Hf–S_O(+3), Mg has left its site. In Mg_Hf–S_O(+3), S has left its site. In Mg_Hf–S_O(+2), Mg has left its site. In Mg_Hf–S_O(+2), S has left its site. HSE06's is over 2.5."}, {"member": "(+2/+1)", "note": "It lies on site 2 of O's 2 kinds (3 Hf at a mean 2.08 Å in the crystal). +1 is never the stable charge. Its own record has further notes. In Mg_Hf–S_O(+2), Mg has left its site. In Mg_Hf–S_O(+2), S has left its site. In Mg_Hf–S_O(+1), S has left its site. HSE06's, DD-r²SCAN's, HISS's and r²SCAN's rest on an extended curve.", "HSE06": 0.02, "DD-r²SCAN": 0.0, "HISS": 0.02, "r²SCAN": 0.06}, {"member": "(+1/0)", "note": "It lies on site 2 of O's 2 kinds (3 Hf at a mean 2.08 Å in the crystal). +1 is never the stable charge. Its own record has further notes. In Mg_Hf–S_O(+1), S has left its site. In Mg_Hf–S_O(0), S has left its site."}, {"member": "(0/-1)", "note": "It lies on site 2 of O's 2 kinds (3 Hf at a mean 2.08 Å in the crystal). -1 is never the stable charge. Its own record has further notes. In Mg_Hf–S_O(0), S has left its site. HSE06's and r²SCAN's rest on an extended curve.", "HSE06": 0.05, "HISS": 0.07, "r²SCAN": 0.02}, {"member": "(-1/-2)", "note": "It lies on site 2 of O's 2 kinds (3 Hf at a mean 2.08 Å in the crystal). -1 is never the stable charge. DD-r²SCAN's rests on an extended curve."}]}, {"quantity": "the classical barrier to capturing a hole, in eV, where the level is in the gap and the curves give one under 2.5", "methods_and_checks": ["DFT, in supercells of 120 to 224 sites, with the screened hybrid HSE06, r²SCAN with 1/ε∞ of exact exchange (DD-r²SCAN), the middle-range hybrid HISS and plain r²SCAN. Each has its own band edges and its own curves, along the line between the two charges' minima. A small v is a vacancy. These missed their lab check: half of 16 in HSE06 were 0.12 to 2.3 eV where the measured activation energy is under 0.09, so a high one doesn't show that the real capture is slow."], "members": [{"member": "(+3/+2)", "note": "It lies on site 2 of O's 2 kinds (3 Hf at a mean 2.08 Å in the crystal). +3 is never the stable charge. Its own record has further notes. In Mg_Hf–S_O(+3), Mg has left its site. In Mg_Hf–S_O(+3), S has left its site. In Mg_Hf–S_O(+2), Mg has left its site. In Mg_Hf–S_O(+2), S has left its site.", "HSE06": 0.05, "DD-r²SCAN": 0.0, "HISS": 0.01}, {"member": "(+2/+1)", "note": "It lies on site 2 of O's 2 kinds (3 Hf at a mean 2.08 Å in the crystal). +1 is never the stable charge. Its own record has further notes. In Mg_Hf–S_O(+2), Mg has left its site. In Mg_Hf–S_O(+2), S has left its site. In Mg_Hf–S_O(+1), S has left its site.", "HSE06": 0.02, "DD-r²SCAN": 0.07, "HISS": 0.05, "r²SCAN": 0.02}, {"member": "(+1/0)", "note": "It lies on site 2 of O's 2 kinds (3 Hf at a mean 2.08 Å in the crystal). +1 is never the stable charge. Its own record has further notes. In Mg_Hf–S_O(+1), S has left its site. In Mg_Hf–S_O(0), S has left its site. DD-r²SCAN's and r²SCAN's rest on an extended curve.", "r²SCAN": 0.01}, {"member": "(0/-1)", "note": "It lies on site 2 of O's 2 kinds (3 Hf at a mean 2.08 Å in the crystal). -1 is never the stable charge. Its own record has further notes. In Mg_Hf–S_O(0), S has left its site. r²SCAN's rests on an extended curve.", "r²SCAN": 0.0}, {"member": "(-1/-2)", "note": "It lies on site 2 of O's 2 kinds (3 Hf at a mean 2.08 Å in the crystal). -1 is never the stable charge. r²SCAN's rests on an extended curve."}]}]}